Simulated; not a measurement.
{"formula": "Mg3AuGa3", "space_group": "C2/m", "property": "plasma frequency and Fermi velocity", "method": {"name": "r²SCAN", "program": "The DFT code and BoltzTraP2 26.3.1", "known_error": "In our tests on 28 metals, its plasma frequencies missed the measured ones by 13% in the median and were mostly too high, most of all in the magnets Fe and FeSn, at 1.7 and 2.6 times the measured."}, "notes": ["BoltzTraP2 interpolated the bands from 1796 irreducible k-points. The sums over the Fermi surface are at 300 K, without spin–orbit coupling. The plasma frequency is Drude's, unscreened. All electrons are taken to have one mean free path λ, which isn't calculated. Correlations that make electrons heavier are left out."], "values": {"plasma_frequency_eV": 5.31, "rms_fermi_velocity_1e5_m_per_s": 8.63, "resistivity_times_mean_free_path_1e-16_ohm_m2": 16.4, "lowest_plasma_frequency_eV": 3.95, "highest_plasma_frequency_eV": 7.02, "resistivity_times_mean_free_path_along_best_axis_1e-16_ohm_m2": 10.4, "resistivity_times_mean_free_path_along_worst_axis_1e-16_ohm_m2": 25.9}, "structure": {"cell": {"a": 9.852, "b": 3.69, "c": 15.073, "beta": 105}, "sites": [["Mg", "4i", -0.0016, 0, 0.3594], ["Mg", "4i", 0.1195, 0, 0.9266], ["Mg", "4i", 0.2374, 0, 0.2244], ["Au", "4i", 0.2803, 0, 0.634], ["Ga", "4i", 0.3611, 0, 0.4761], ["Ga", "4i", 0.3951, 0, 0.9275], ["Ga", "4i", 0.4892, 0, 0.7845]], "relaxed_in": "r²SCAN", "starting_structure": "a calculated one from the Alexandria database"}, "ground_state": {"method": "r²SCAN", "program": "dft", "energy_above_hull_meV_per_atom": 19, "magnetic_order": "none"}, "notes_on_the_results": {"notes": ["The plasma frequency is 7.02 eV along b, 4.44 at 9° from the normal to the ab plane and 3.95 at 9° from a, with a root mean square of 5.31. On their own k-mesh, these sums have 0.27 states per eV and atom at the Fermi level.", "The resistivity times λ is 10.4 × 10⁻¹⁶ Ω m² along b, 20.6 at 3° from the normal to the ab plane and 25.9 at 3° from a, with a harmonic mean of 16.4."]}, "run_times": {"this_property": ["r²SCAN single point with band energies, 3 runs (14 atoms, 192 k-points): from 39 s (bands at 111 k-points) to 2.5 min (bands at 320 k-points) on 4 vCPUs (AMD EPYC), summing to 4.2 min.", "r²SCAN single point with band energies (14 atoms, 192 k-points, bands at 320 k-points): 4 s on one H100 GPU.", "r²SCAN single point with band energies, 4 runs (14 atoms, 192 k-points): from 23 s (bands at 320 k-points) to 1.8 min (bands at 898 k-points) on 16 vCPUs, summing to 4.4 min.", "BoltzTraP2, band interpolation and Boltzmann transport, 4 runs (14 atoms, 8 bands): from 8 s (111 irreducible k-points) to 22 s (1,796 irreducible k-points) on 4 vCPUs (Intel Xeon), summing to 51 s.", "Together these used 91 vCPU-minutes and 4 s of an H100."]}}